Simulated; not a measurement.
{"formula": "Sr4MgGa", "space_group": "C2/c", "property": "Bader charges", "method": {"name": "r²SCAN, with Bader's analysis of the density", "program": "our DFT code", "known_error": "In our tests on over 100 crystals, our DFT code's and VASP's mean charges of an element differed by 0.01 e in the median, and by about 0.3 e at most, in perchlorates, where our DFT code's match a calculation with all the electrons."}, "notes": ["Sites are numbered by element in the order of the structure's list, and are given only where an element's atoms differ by 0.05 e or more.", "A Bader charge is not an oxidation state: in a salt it's usually smaller, and in an alloy it also counts how the atoms share the space.", "Our own script averages the atoms' charges, and gives any maximum of the density on a bond between two like atoms of a non-metal or metalloid to those atoms.", "Electrons between the atoms, as in an electride, count as an atom's unless the density has a maximum there."], "structure": {"cell": {"a": 9.894, "b": 14.893, "c": 7.12, "beta": 106.21}, "sites": [["Sr", "8f", 0.1048, 0.1689, 0.0445], ["Sr", "8f", 0.2163, 0.422, 0.3904], ["Mg", "4e", 0, 0.6275, 0.25], ["Ga", "4e", 0, 0.9997, 0.25]], "relaxed_in": "r²SCAN", "starting_structure": "a calculated one from the Alexandria database"}, "values": {"mean_charges_e": {"Sr": 1.06, "Mg": -2.08, "Ga": -2.17}, "charges_of_unlike_sites_e": {"Sr1": 1.0, "Sr2": 1.12}, "mean_basin_volumes_Å3": {"Sr": 30.4, "Mg": 79.4, "Ga": 50.8}}, "ground_state": {"method": "r²SCAN", "program": "our DFT code", "energy_above_hull_meV_per_atom": 68, "magnetic_order": "none"}, "run_times": {"this_property": ["Our DFT code, r²SCAN single point with Bader charges (12 atoms, 200 k-points): 23 s on 16 vCPUs (AMD EPYC)."]}}